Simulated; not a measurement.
{"step": "SiHI* → SiH* + I*", "face": "ZrSi₂(021)", "about": "Part of a network of reactions for the thermal atomic layer deposition of ZrSi2 on itself. The slab was cut from the crystal at rev-vdW-DF2's lattice (a = 3.698, b = 14.789, c = 3.674 Å), and is 8.9 Å thick, with its lowest 56% of atoms held and Si outermost. In rev-vdW-DF2 it had the lowest surface energy, by only 2.8%, of 36 endings of 9 low-index faces that aren't polar, each in its smallest cell, at chemical potentials midway between those of the film's equilibria with its two neighbouring solids. In rev-vdW-DF2's tests of this slab with Cl, CO and an adatom, a finer k-mesh than the energies' moved an energy of adsorption by up to 0.02 eV (1.3%), a wider cell (where the site was the same) by 0.03 eV (2.3%), and more held layers by 0.10 eV (7.1%), where the percentages are of those energies' mean size. By rev-vdW-DF2's static energies this ending would take up more Si even at the film's Si-poor limit, so a lone fragment here binds to a face that would probably be partly covered.", "method": "Plane-wave PAW DFT in our DFT code. rev-vdW-DF2 made the structures and vibrations, from starts that learned potentials proposed, and r²SCAN+rVV10, optB88-vdW and RPBE are single points on those structures. optB88-vdW is close kin to rev-vdW-DF2, so their agreement shows little, and RPBE has no dispersion, so it binds large fragments too weakly. A star marks what is adsorbed. Each fragment is alone in its cell on a clean face, where a film that grows is crowded and rough. Energies are electronic, with no zero-point energy unless they say so. The slab is Zr18Si36, with its lowest 30 atoms held, in a cell of 0.92 nm² by 25 Å, with a dipole correction. Its k-mesh is 2×2 shifted for structures and 3×3 for energies, which are extrapolated from a Gaussian smearing of 0.2 eV. Each energy had a search for lower electronic states. rev-vdW-DF2's also tested for a magnet, and the other methods have spin only where it found one. Wavenumbers are with the slab held still, so by the reduced mass the stretch of a bond to one of its atoms is too low, by up to about half where that atom is much the lighter. Reactants and products are each at their lowest found, and apart, from runs that aren't among those timed here. Atoms count as bonded within 1.22 times the sum of their covalent radii plus 0.1 Å, and hollows of different stacking aren't told apart.", "search": "The learned potential PET-MAD began 18 scans and 40 guesses with the bonds half made, and refined the lowest, which it also tried at 24 other places. Another learned potential climbed from 32 copies of the lowest tops. DFT tried 4 of the lowest paths, and a lower one may exist. Moves between sites and conformers are taken to be faster than the step. One calculator jumped between all these structures, which is the likely cause of any warning on its trajectory's energy.", "known_errors": ["Against 15 barriers of small molecules on Ru, Rh, Ir and NiAl, derived from measurements (three are those of functionals that match molecular beams, one of them RPBE), the mean absolute error was 0.41 eV (46% of the mean size) in rev-vdW-DF2, 0.50 (55%) in r²SCAN+rVV10, 0.35 (39%) in optB88-vdW and 0.16 (18%) in RPBE. On average rev-vdW-DF2 put the 7 from the gas 0.56 eV (77%) too low, the 5 splittings on the surface 0.29 eV (31%) too low and the 3 recombinations 0.28 eV (22%) too high. In rev-vdW-DF2, 29 differences between them of over 0.2 eV (0.87 on average) were 58% off, and 86% had the right sign. So rev-vdW-DF2 missed our pass mark (0.2 eV and 25%, with differences under 50% off and 85% right in sign). RPBE met it. Trends between faces are barely tested. No measured case had a halogen, a precursor or a large ligand, or was on Mo or a silicide.", "A random 162 steps were searched again on PET-MAD alone, about three times as hard and from another seed. In rev-vdW-DF2 its top was over 0.1 eV lower (about 14% of a typical barrier) in 24, and that much higher in 11. Only 10 of the lower ones were converged saddles that lead to the products, and those were at most 0.5 eV lower.", "As a test of the program alone, VASP made r²SCAN+rVV10 single points on the same structures for 1099 steps of smaller fragments without spin. Its barriers differed from our DFT code's by a mean 0.004 eV (0.6% of their mean size), and by at most 0.03."], "outcome": "The top is a saddle that was converged on DFT's forces, with a negative curvature along its mode. DFT relaxations from its two sides gave the structures before and after it. Those could stop at 0.05 eV/Å, so either may be a shelf and no true minimum.", "top_above_the_reactants_eV": {"rev-vdW-DF2": 0.13, "r²SCAN+rVV10": 0.21, "optB88-vdW": 0.18, "RPBE": 0.32, "range": "0.19 eV, 90% of their mean size (0.08 eV without RPBE)"}, "reaction_energy_eV": {"rev-vdW-DF2": -0.95, "r²SCAN+rVV10": -1.05, "optB88-vdW": -0.89, "RPBE": -0.75, "range": "0.30 eV, 33% of their mean size (0.16 eV without RPBE)", "signs": "agree"}, "rates": {"about": "By transition-state theory, at kT/h over the highest in free energy of the top and the two sides, with no tunnelling, diffusion or count of equivalent paths. Where two fragments meet, a constant is per site, and is to be multiplied by both coverages. The adsorbate's atoms vibrate harmonically on a rigid slab, with imaginary modes and those under 50 cm⁻¹ raised to that, which understates the entropy of what is loosely bound.", "°C": [200, 300, 400], "forward": {"rev-vdW-DF2_zero_point_change_to_the_top_eV": -0.02, "rev-vdW-DF2_prefactor_over_the_top_at_300_°C_per_s": "2.3e+12", "log10_rate_constant_per_s": {"rev-vdW-DF2": [11.1, 11.3, 11.5], "r²SCAN+rVV10": [10.3, 10.6, 10.9], "optB88-vdW": [10.6, 11.0, 11.2], "RPBE": [9.1, 9.7, 10.1], "range": [2.0, 1.6, 1.4], "range_without_RPBE": [0.8, 0.7, 0.6]}}, "backward": {"rev-vdW-DF2_zero_point_change_to_the_top_eV": 0.0, "rev-vdW-DF2_prefactor_over_the_top_at_300_°C_per_s": "2.7e+12", "log10_rate_constant_per_s": {"rev-vdW-DF2": [1.0, 3.0, 4.4], "r²SCAN+rVV10": [-0.9, 1.4, 3.0], "optB88-vdW": [1.2, 3.1, 4.5], "RPBE": [1.1, 3.1, 4.5], "range": [2.1, 1.7, 1.5], "range_without_RPBE": [2.1, 1.7, 1.5]}}}, "in_rev-vdW-DF2": {"apart": {"SiHI*": "Si to 2 Si and 1 Zr", "I*": "I to 1 Si and 1 Zr", "SiH*": "Si to 2 Si and 2 Zr"}, "along_the_path": {"before": {"eV_against_the_top_on_the_structures_mesh": -0.01, "parting_Si1–I3_Å": 2.65, "bonded": "Si to 2 Si and 2 Zr; I to 1 Zr"}, "top": {"eV_against_the_top_on_the_structures_mesh": 0.0, "parting_Si1–I3_Å": 2.81, "bonded": "Si to 2 Si and 2 Zr; I to 1 Si and 1 Zr"}, "after": {"eV_against_the_top_on_the_structures_mesh": -0.96, "parting_Si1–I3_Å": 4.61, "bonded": "Si to 2 Si and 2 Zr; I to 1 Si and 1 Zr"}}, "at_the_top": {"bonds_to_the_slab_Å": {"Si1–Si(s)": [2.32, 2.35], "Si1–Zr(s)": [2.84, 3.2], "I3–Si(s)": [3.03], "I3–Zr(s)": [3.22]}, "own_bonds_Å": {"Si1–H2": 1.5, "Si1–I3": 2.81}, "bader_charge_e": -0.42, "bader_charges_e": {"Si1": 0.56, "H2": -0.6, "I3": -0.37}, "work_function_eV": {"clean": 4.95, "with_it": 4.74}, "d_band_centre_of_the_bonded_atoms_when_clean_eV": 1.29, "largest_move_of_a_slab_atom_Å": 0.14, "wavenumbers_cm-1": "38i 42 62 128 253 288 492 568 2100", "structure_Å": "Si1 0.00 0.00 1.01; H2 0.19 0.46 2.43; I3 -1.87 -1.92 1.87; Zr(s) -0.97 -2.07 -1.23; Zr(s) 1.15 1.08 -1.34; Si(s) -1.61 0.75 -0.47; Si(s) 1.61 -1.46 0.11; Si(s) -3.76 -2.52 -0.43"}}, "run_times": ["a search for a fragment's poses with the learned potential PET-MAD (57 atoms): 133 s on 16 vCPUs (Intel Xeon).", "a search for a step's saddles with the learned potential PET-MAD (57 atoms): 547 s on 16 vCPUs (AMD EPYC).", "rev-vdW-DF2 search for a saddle and its ends in our DFT code, with the learned potential PET-MAD choosing the steps, 2 runs (57 atoms): 298 to 347 s each on 16 vCPUs (AMD EPYC, Intel Xeon).", "rev-vdW-DF2 relaxation of a slab in our DFT code (54 atoms): 18 s on 16 vCPUs (AMD EPYC).", "rev-vdW-DF2 single point on a slab in our DFT code, with a search for lower electronic states, 3 runs (54 to 57 atoms): 11 to 130 s each on 16 vCPUs (AMD EPYC, Intel Xeon).", "r²SCAN+rVV10 single point on a slab in our DFT code, with a search for lower electronic states, 2 runs (54 to 57 atoms): 105 to 123 s each on 16 vCPUs (Intel Xeon).", "optB88-vdW single point on a slab in our DFT code, with a search for lower electronic states, 2 runs (54 to 57 atoms): 34 to 50 s each on 16 vCPUs (Intel Xeon).", "RPBE single point on a slab in our DFT code, with a search for lower electronic states, 2 runs (54 to 57 atoms): 16 to 31 s each on 16 vCPUs (AMD EPYC, Intel Xeon).", "searches for saddles and their ends with a learned potential, and not DFT (57 atoms): 13 s on one shared H100.", "rev-vdW-DF2 force constants of an adsorbate by finite differences in our DFT code (57 atoms): 114 s on 16 vCPUs (AMD EPYC)."]}